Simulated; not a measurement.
{"formula": "In2SbAs", "space_group": "R3m", "property": "plasma frequency and Fermi velocity", "method": {"name": "r²SCAN+rVV10", "program": "The DFT code and BoltzTraP2 26.3.1", "known_error": "In our tests on 28 metals, its plasma frequencies missed the measured ones by 13% in the median and were mostly too high, most of all in the magnets Fe and FeSn, at 1.7 and 2.6 times the measured."}, "caution": "Some of these results are doubtful; see the notes after them.", "structure": {"cell": {"a": 4.457, "c": 21.871}, "sites": [["In", "3a", 0, 0, 0], ["In", "3a", 0, 0, 0.4904], ["Sb", "3a", 0, 0, 0.6194], ["As", "3a", 0, 0, 0.1205]], "relaxed_in": "r²SCAN+rVV10", "starting_structure": "a calculated one from the Materials Project"}, "values": {"plasma_frequency_eV": null, "rms_fermi_velocity_1e5_m_per_s": null, "resistivity_times_mean_free_path_1e-16_ohm_m2": null}, "ground_state": {"method": "r²SCAN+rVV10", "program": "dft", "energy_above_hull_meV_per_atom": 27, "magnetic_order": "none"}, "notes_on_the_results": {"notes": ["BoltzTraP2 interpolated the bands from 11473 irreducible k-points. The sums over the Fermi surface are at 300 K, without spin–orbit coupling. The plasma frequency is Drude's, unscreened. All electrons are taken to have one mean free path λ, which isn't calculated. Correlations that make electrons heavier are left out. The figures below failed a check, so they are only a guide, and aren't given as values.", "The plasma frequency is 0.28 eV in the ab plane and 0.20 along c, with a root mean square of 0.26. The root-mean-square velocity is 2.92 × 10⁵ m/s.", "The resistivity times λ is 2000 × 10⁻¹⁶ Ω m² in the ab plane and 4700 along c, with a harmonic mean of 2500. A product of over 999 isn't given as a value, since it is only rough, and the k-mesh's noise can make it far too low.", "With under 0.02 states per eV and atom at the Fermi level the sums are unsure, since the k-meshes may miss or misjudge such small pockets of carriers. The valence and conduction bands overlap by next to nothing, if at all, so the number of carriers depends strongly on the temperature.", "A plasma frequency under 0.2 eV may be mostly the k-mesh's noise.", "The remaining notes are on the crystal's structure and ground state.", "Another structure of this formula, one from Alexandria in space group I-42d, lies 18 meV per atom below the crystal.", "The ground state's bands, in r²SCAN+rVV10, touch or overlap only slightly, and that functional can close a real gap."]}, "run_times": {"this_property": ["r²SCAN+rVV10 single point with band energies, 2 runs (4 atoms, 392 k-points): 20 s (bands at 88 k-points) and 28 s (bands at 169 k-points) on 4 vCPUs (Intel Xeon).", "r²SCAN+rVV10 single point with band energies, 11 runs (4 atoms, 392 k-points): from 5 s (bands at 320 k-points) to 45 s (bands at 3,824 k-points) on 16 vCPUs (AMD EPYC), summing to 3.5 min.", "BoltzTraP2, band interpolation and Boltzmann transport, 4 runs (4 atoms, 3 bands): from 3 s (88 irreducible k-points) to 14 s (1,248 irreducible k-points) on 4 vCPUs (AMD EPYC), summing to 25 s.", "BoltzTraP2, band interpolation and Boltzmann transport, 2 runs (4 atoms, 3 bands): 46 s (3,818 irreducible k-points) and 8.3 min (11,473 irreducible k-points) on 32 vCPUs.", "Together these used 5.8 vCPU-hours."]}}